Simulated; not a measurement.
{"formula": "Li4CdAl3", "space_group": "P-4m2", "property": "orbital make-up of the electronic states", "method": {"name": "r²SCAN, with Löwdin's projections of the states", "program": "our DFT code", "known_error": "In our tests on 61 crystals, our DFT code and VASP agreed within 0.05 eV on a centre and 1 point on a share nine times in ten, but another choice of orbitals often changes a share by 10 to 60% of itself, and typically moves a centre by 0.1 eV, or by 0.3 for an early metal's d and 0.7 for a metal's p."}, "notes": ["Our DFT code projects the states on free atoms' orbitals, made orthogonal by Löwdin's method, and our own script averages over energy, so counts and shares are approximate.", "A shell's centre is the mean energy of the middle 80% of its filled states, over all its element's atoms, and its marks are the means around their 10% and 90% points. Its count includes its share of the bonds, so a formally empty shell has one too.", "In our tests against measurement (in arXiv:1505.05245 and arXiv:2007.11150), r²SCAN put the d states of Zn and Cd 1.6 to 3.2 eV too high.", "Energies are from the Fermi level, and states are counted down to −17 eV. A shell may have gaps between its marks, so its centre is a mean and needn't be a level. Weight in a distant band can pull a mark far out, and the centre too.", "Densities of states are of both spins, and are converged to about 5%, except beside narrow peaks and in dips. Those at the Fermi level are averaged over about 0.1 eV, so beside a steep edge they take in its tail.", "The rest of the states lies in shells that aren't named, such as most elements' outer s, or in no orbital, as between the atoms. Most metals' empty p shells aren't projected on, so their neighbours' counts and shares take in part of that weight."], "values": {"filled_shells": {"Cd 4d": {"electrons_per_atom": 9.9, "centre_eV": -9.3, "lower_mark_eV": -9.4, "upper_mark_eV": -9.2}, "Al 3p": {"electrons_per_atom": 2.9, "centre_eV": -2.54, "lower_mark_eV": -5.7, "upper_mark_eV": -0.7}}, "states_at_the_fermi_level_per_eV_per_atom": 0.18, "mean_states_per_eV_per_atom_in_ranges_from_the_fermi_level": {"−1.5 to 0 eV": 0.26, "−0.3 to 0 eV": 0.19, "0 to 0.3 eV": 0.17, "0 to 1.5 eV": 0.17}, "shares_at_the_fermi_level_percent": {"Al 3p": 75, "Cd 4d": 1, "the rest": 24}, "states_at_the_fermi_level_per_eV_per_atom_of_its_element": {"Cd 4d": 0.01, "Al 3p": 0.36}}, "structure": {"cell": {"a": 4.502, "c": 6.453}, "sites": [["Li", "1a", 0, 0, 0], ["Li", "1c", 0.5, 0.5, 0.5], ["Li", "2g", 0, 0.5, 0.251], ["Cd", "1b", 0.5, 0.5, 0], ["Al", "1d", 0, 0, 0.5], ["Al", "2g", 0, 0.5, 0.7446]], "relaxed_in": "r²SCAN", "starting_structure": "a calculated one from the Open Quantum Materials Database"}, "ground_state": {"method": "r²SCAN", "program": "our DFT code", "energy_above_hull_meV_per_atom": 0, "magnetic_order": "none"}, "notes_on_the_results": {"notes": ["Within 1.5 eV of the Fermi level the density of states, per eV and atom and averaged over about 0.1 eV, is highest (0.43) at the upper end of that range. Within 1.5 eV of the Fermi level it is lowest (0.067) at +0.85 eV."]}, "run_times": {"this_property": ["Our DFT code, r²SCAN single point with density of states (8 atoms, 384 k-points, 2,250-point k-mesh for the density of states): 18 s on 16 vCPUs (Intel Xeon)."]}}